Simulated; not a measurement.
{"material": "LaPd₃ on Ga₂AsP(001)", "family": "metallic compounds on III–V and II–VI semiconductors", "design": {"semiconductor": "Ga2AsP", "face": "(001)", "contact": "LaPd3"}, "name": "LaPd₃ on Ga₂AsP(001)", "semiconductor": "Ga2AsP", "semiconductor_face": "(001)", "contact": "LaPd3", "contact_structure": "relaxed from COD 1523422", "contact_space_group": "Pm-3m", "spin": "none, so any magnetic order is left out", "terminating_element": null, "segregated_element": null, "method": "Periodic cells of alternating semiconductor and contact, each with two interfaces and its own orientation of the contact, which takes the strain. The learned potential PET-MAD chose each cell's endings and arrangement. Our DFT code then relaxed all but the semiconductor's middle in r²SCAN (PAW, 480 eV). A barrier joins r²SCAN's Fermi level to the bulk's HSE06 band edges through the electrostatic potential in that middle, with spin–orbit coupling in the valence edge. It and the interface energy are means of the cell's two interfaces. The interface energy is against the bulk semiconductor and the strained contact, whose strain energy is the learned potential's, at the chemical potentials given, which are in the middle of any range that is left free, and against the pure element for any added atoms. That with no reservoir has each cell at the potentials that favour it least, of those that the two crystals allow with the difference between the two mixed elements held as given. A relaxation has settled once its forces are under 0.12 eV/Å and the next step promises under 0.03 eV, or once they are under 0.35 eV/Å and two steps have gained under 0.03 eV.", "check_against_measurements": {"summary": "This method failed its comparison with measurements on such contacts. Against 47 published barriers of cleanly laid contacts on III–V crystals, nearly all pure metals and two on an antimony-covered face, it was 0.30 eV off (root mean square), and 0.19 eV too low on average. The difference between two contacts on one crystal was 0.22 eV off, which is worse than the 0.17 eV of predicting none, though the difference between two semiconductors under one metal did beat that. These compounds, the ordered alloys and interface energies are unchecked. So these values are this method's, and aren't known to be a real contact's.", "properties": {}}, "notes": ["arsenic's chemical potential is against its layers as r²SCAN relaxed them, which lie much further apart than in grey arsenic", "every interface is clean and at 0 K; the search lets the outer 3 to 4 Å of each crystal mix, which for a reactive metal can take up most or all of the contact, as that may be only 11 Å thick", "the search is short and can miss the lowest arrangement, and the barriers have no image lowering or band bending", "the k-mesh is shifted to leave out the zone's centre, so states at a band's very edge aren't sampled; a negative barrier means that the Fermi level lies in the band, and its size is rough", "VASP supplied the band edges' small steps from the k-mesh to the true extrema, and the spin–orbit shift", "the two mixed elements' chemical potentials differ as the energies of formation of GaAs and GaP do, or as nearly as the contact allows", "Ga₂AsP is an ordered crystal, which stands for the alloy with equal parts"], "caution": "Some of these results are doubtful; see the notes after them.", "electron_barrier_eV": 1.02, "hole_barrier_eV": 0.78, "hse06_band_gap_eV": 1.81, "interface_energy_J_per_m2": 0.1, "interface_energy_with_no_reservoir_J_per_m2": 0.91, "values_are": "means over the cells", "cells_without_a_result": 0, "barrier_standard_error_eV": 0.09, "barrier_standard_error_is": "from the difference between a cell's two interfaces", "chemical_potentials_against_the_elements_eV": {"Ga": -0.44, "As": -0.44, "P": -0.59, "La": -1.66, "Pd": -0.55}, "cells": [{"contact_face": "(100)", "contact_strains_percent": [4.6, 4.6], "area_angstrom2": 77.2, "formula": "As25Ga45La17P26Pd45", "electron_barrier_eV": 1.09, "hole_barrier_eV": 0.71, "interface_energy_J_per_m2": 0.04, "rough_electron_barriers_at_the_semiconductors_upper_and_lower_faces_from_the_field_in_its_middle_eV": [1.02, 1.17], "k_mesh": [4, 4, 1], "largest_force_eV_per_angstrom": 0.114, "relaxation_settled": true, "thickest_mixed_layer_angstrom": 2.9, "contact_atoms": 62, "contact_atoms_over_3.6_angstrom_from_the_semiconductors": 35, "structure_from_the_learned_potential": {"lattice_angstrom": [[-7.861, 3.931, 0.0], [-3.93, -7.861, 0.0], [-3.278, -3.033, 42.43]], "species": ["Pd", "Pd", "Pd", "Pd", "La", "La", "La", "La", "P", "P", "P", "P", "Pd", "Pd", "Pd", "Pd", "Pd", "Ga", "P", "P", "Ga", "La", "Ga", "Ga", "Ga", "As", "As", "As", "As", "As", "Ga", "Ga", "Ga", "Ga", "Ga", "P", "P", "P", "P", "P", "Ga", "Ga", "Ga", "Ga", "Ga", "As", "As", "As", "As", "As", "Ga", "Ga", "Ga", "Ga", "Ga", "P", "P", "P", "P", "P", "Ga", "Ga", "Ga", "Ga", "Ga", "As", "As", "As", "As", "As", "Ga", "Ga", "Ga", "Ga", "Ga", "P", "P", "P", "P", "P", "Ga", "Ga", "Ga", "Ga", "Ga", "As", "As", "As", "As", "As", "Ga", "Ga", "Ga", "Ga", "Ga", "P", "P", "P", "P", "P", "Ga", "Ga", "Ga", "Ga", "Ga", "As", "As", "As", "As", "Pd", "La", "La", "La", "La", "Pd", "Pd", "Pd", "As", "Pd", "Pd", "Pd", "Pd", "Pd", "Pd", "Pd", "Pd", "Pd", "Pd", "Pd", "Pd", "La", "La", "La", "La", "Pd", "Pd", "Pd", "Pd", "Pd", "Pd", "Pd", "Pd", "Pd", "Pd", "Pd", "Pd", "La", "La", "La", "La", "Pd", "Pd", "Pd", "Pd", "Pd", "Pd", "Pd", "Pd"], "cartesian_positions_angstrom": [[-2.607, -3.594, -16.305], [-8.491, -5.552, -16.208], [-6.617, -1.57, -16.073], [-4.597, -7.483, -16.13], [-5.375, -4.47, -15.656], [-7.684, 1.273, -15.653], [-3.496, -0.537, -15.651], [-9.594, -2.659, -15.601], [-7.706, -5.167, -14.034], [-5.873, -1.246, -13.927], [-2.376, -3.531, -13.981], [-0.115, -0.03, -13.86], [-6.011, 2.401, -13.618], [-7.452, -2.869, -13.429], [-4.446, -2.895, -13.138], [-2.111, -1.229, -13.122], [-3.742, -5.609, -12.917], [-6.049, -6.528, -12.836], [-9.164, -1.171, -12.771], [-5.942, 0.364, -12.452], [-3.825, -0.062, -11.38], [-10.022, -3.86, -11.294], [-6.834, -3.834, -11.181], [-7.841, -0.079, -11.073], [-4.387, -4.023, -10.895], [-7.843, -5.874, -9.897], [-7.962, 2.047, -9.897], [-3.897, -1.924, -9.76], [-3.953, -6.044, -9.691], [-7.839, -2.043, -9.658], [-5.976, 1.926, -8.402], [-1.931, -1.948, -8.317], [-5.948, -5.92, -8.306], [-5.854, -1.952, -8.26], [-9.868, -1.943, -8.227], [-9.831, -3.972, -6.973], [-1.958, -3.9, -6.944], [-5.891, -3.945, -6.96], [-5.891, 0.025, -6.965], [-1.978, -0.006, -6.946], [-7.861, -3.931, -5.61], [-7.861, 0.0, -5.61], [-3.93, -3.931, -5.61], [-3.93, 0.0, -5.61], [0.0, 0.0, -5.61], [-7.861, -1.965, -4.171], [-7.861, 1.965, -4.171], [-3.93, -1.965, -4.171], [-3.93, 1.965, -4.171], [-3.93, -5.896, -4.171], [-9.826, -1.965, -2.731], [-1.965, -1.965, -2.731], [-5.896, -1.965, -2.731], [-5.896, 1.965, -2.731], [-5.896, -5.896, -2.731], [-9.826, -3.931, -1.39], [-1.965, -3.931, -1.39], [-5.896, -3.931, -1.39], [-5.896, 0.0, -1.39], [-1.965, 0.0, -1.39], [-7.861, -3.931, -0.048], [-7.861, 0.0, -0.048], [-3.93, -3.931, -0.048], [-3.93, 0.0, -0.048], [0.0, 0.0, -0.048], [-7.861, -1.965, 1.39], [-7.861, 1.965, 1.39], [-3.93, -1.965, 1.39], [-3.93, 1.965, 1.39], [-3.93, -5.896, 1.39], [-9.826, -1.965, 2.83], [-1.965, -1.965, 2.83], [-5.896, -1.965, 2.83], [-5.896, 1.965, 2.83], [-5.896, -5.896, 2.83], [-9.826, -3.931, 4.172], [-1.965, -3.931, 4.172], [-5.896, -3.931, 4.172], [-5.896, 0.0, 4.172], [-1.965, 0.0, 4.172], [-7.861, -3.931, 5.513], [-7.861, 0.0, 5.513], [-3.93, -3.931, 5.513], [-3.93, 0.0, 5.513], [0.0, 0.0, 5.513], [-7.884, -1.957, 6.951], [-7.842, 1.953, 6.96], [-3.957, -1.967, 6.914], [-3.932, 1.965, 6.951], [-3.908, -5.892, 6.981], [-1.998, -2.059, 8.318], [-5.912, -1.907, 8.356], [-5.9, -5.915, 8.386], [-5.866, 1.979, 8.422], [-9.807, -1.927, 8.455], [-1.956, -0.128, 9.63], [-5.937, -3.873, 9.665], [-5.883, 0.019, 9.778], [-9.841, -3.91, 9.8], [-9.806, 0.032, 9.817], [-3.861, -0.149, 11.022], [-4.023, -3.934, 11.037], [-7.943, 3.646, 11.073], [-7.841, -3.746, 11.092], [-7.775, 0.369, 11.237], [-4.815, -6.082, 12.338], [-7.31, -5.933, 12.399], [-8.251, -1.693, 12.537], [-3.821, -2.129, 12.649], [-6.838, 2.215, 12.757], [-1.194, -1.608, 14.338], [-5.054, 0.141, 14.377], [-6.68, -3.609, 14.381], [-2.798, -5.55, 14.459], [-5.939, -6.555, 14.661], [-7.786, -0.691, 14.819], [-3.935, -2.696, 15.106], [-9.9, -4.681, 15.249], [-7.843, -5.621, 16.499], [-4.049, -7.55, 16.5], [-2.968, -0.53, 16.55], [-8.75, -2.696, 16.566], [-6.974, 1.245, 16.584], [-1.863, -3.696, 16.601], [-4.934, -4.748, 16.604], [-5.954, -1.659, 16.673], [-7.873, -0.715, 18.605], [-9.849, -4.628, 18.646], [-3.919, -2.668, 18.499], [-5.912, -6.596, 18.602], [-4.928, 0.314, 18.584], [-6.859, -3.682, 18.602], [-1.036, -1.668, 18.571], [-2.95, -5.64, 18.582], [-5.886, -1.675, 20.569], [-7.852, -5.613, 20.598], [-1.988, -3.668, 20.562], [-3.978, -7.586, 20.588], [-6.912, 1.241, 20.571], [-8.842, -2.659, 20.581], [-2.971, -0.705, 20.581], [-4.908, -4.636, 20.586], [-7.864, -0.71, 22.619], [-9.838, -4.64, 22.519], [-3.937, -2.68, 22.539], [-5.914, -6.6, 22.62], [-4.927, 0.309, 22.6], [-6.895, -3.612, 22.601], [-0.994, -1.742, 22.588], [-2.964, -5.645, 22.597], [-5.831, -1.649, 24.562], [-7.91, -5.52, 24.576], [-2.007, -3.72, 24.587], [-3.916, -7.686, 24.532], [-6.85, 1.314, 24.604], [-8.9, -2.694, 24.597], [-2.956, -0.777, 24.52], [-4.925, -4.577, 24.543]]}, "structure_relaxed_in_r2scan": {"lattice_angstrom": [[-7.861, 3.931, 0.0], [-3.93, -7.861, 0.0], [-3.287, -3.037, 42.438]], "species": ["Pd", "Pd", "Pd", "Pd", "La", "La", "La", "La", "P", "P", "P", "P", "Pd", "Pd", "Pd", "Pd", "Pd", "Ga", "P", "P", "Ga", "La", "Ga", "Ga", "Ga", "As", "As", "As", "As", "As", "Ga", "Ga", "Ga", "Ga", "Ga", "P", "P", "P", "P", "P", "Ga", "Ga", "Ga", "Ga", "Ga", "As", "As", "As", "As", "As", "Ga", "Ga", "Ga", "Ga", "Ga", "P", "P", "P", "P", "P", "Ga", "Ga", "Ga", "Ga", "Ga", "As", "As", "As", "As", "As", "Ga", "Ga", "Ga", "Ga", "Ga", "P", "P", "P", "P", "P", "Ga", "Ga", "Ga", "Ga", "Ga", "As", "As", "As", "As", "As", "Ga", "Ga", "Ga", "Ga", "Ga", "P", "P", "P", "P", "P", "Ga", "Ga", "Ga", "Ga", "Ga", "As", "As", "As", "As", "Pd", "La", "La", "La", "La", "Pd", "Pd", "Pd", "As", "Pd", "Pd", "Pd", "Pd", "Pd", "Pd", "Pd", "Pd", "Pd", "Pd", "Pd", "Pd", "La", "La", "La", "La", "Pd", "Pd", "Pd", "Pd", "Pd", "Pd", "Pd", "Pd", "Pd", "Pd", "Pd", "Pd", "La", "La", "La", "La", "Pd", "Pd", "Pd", "Pd", "Pd", "Pd", "Pd", "Pd"], "cartesian_positions_angstrom": [[-2.564, -3.59, -16.31], [-8.498, -5.542, -16.236], [-6.588, -1.534, -16.064], [-4.58, -7.487, -16.083], [-5.358, -4.435, -15.674], [-7.642, 1.293, -15.657], [-3.518, -0.555, -15.65], [-9.544, -2.63, -15.653], [-7.698, -5.16, -14.105], [-5.933, -1.299, -13.899], [-2.354, -3.458, -13.998], [-0.042, 0.039, -13.868], [-6.003, 2.431, -13.572], [-7.544, -2.888, -13.411], [-4.413, -2.884, -13.134], [-2.024, -1.16, -13.127], [-3.729, -5.579, -12.984], [-6.03, -6.516, -12.984], [-9.205, -1.138, -12.762], [-5.939, 0.346, -12.449], [-3.794, -0.073, -11.427], [-10.071, -3.83, -11.228], [-6.848, -3.824, -11.109], [-7.841, -0.069, -11.08], [-4.394, -4.09, -10.915], [-7.843, -5.888, -9.897], [-7.958, 2.044, -9.878], [-3.9, -1.956, -9.793], [-3.978, -6.063, -9.63], [-7.85, -2.025, -9.637], [-5.966, 1.912, -8.391], [-1.947, -1.954, -8.325], [-5.968, -5.92, -8.272], [-5.842, -1.961, -8.268], [-9.88, -1.937, -8.204], [-9.827, -3.973, -6.965], [-1.959, -3.892, -6.934], [-5.893, -3.941, -6.946], [-5.888, 0.013, -6.956], [-1.985, -0.018, -6.939], [-7.861, -3.931, -5.61], [-7.861, 0.0, -5.61], [-3.93, -3.931, -5.61], [-3.93, 0.0, -5.61], [0.0, 0.0, -5.61], [-7.861, -1.965, -4.171], [-7.861, 1.965, -4.171], [-3.93, -1.965, -4.171], [-3.93, 1.965, -4.171], [-3.93, -5.896, -4.171], [-9.826, -1.965, -2.731], [-1.965, -1.965, -2.731], [-5.896, -1.965, -2.731], [-5.896, 1.965, -2.731], [-5.896, -5.896, -2.731], [-9.826, -3.931, -1.39], [-1.965, -3.931, -1.39], [-5.896, -3.931, -1.39], [-5.896, 0.0, -1.39], [-1.965, 0.0, -1.39], [-7.861, -3.931, -0.048], [-7.861, 0.0, -0.048], [-3.93, -3.931, -0.048], [-3.93, 0.0, -0.048], [0.0, 0.0, -0.048], [-7.861, -1.965, 1.39], [-7.861, 1.965, 1.39], [-3.93, -1.965, 1.39], [-3.93, 1.965, 1.39], [-3.93, -5.896, 1.39], [-9.826, -1.965, 2.83], [-1.965, -1.965, 2.83], [-5.896, -1.965, 2.83], [-5.896, 1.965, 2.83], [-5.896, -5.896, 2.83], [-9.826, -3.931, 4.172], [-1.965, -3.931, 4.172], [-5.896, -3.931, 4.172], [-5.896, 0.0, 4.172], [-1.965, 0.0, 4.172], [-7.861, -3.931, 5.513], [-7.861, 0.0, 5.513], [-3.93, -3.931, 5.513], [-3.93, 0.0, 5.513], [0.0, 0.0, 5.513], [-7.875, -1.958, 6.948], [-7.837, 1.954, 6.956], [-3.96, -1.966, 6.915], [-3.923, 1.964, 6.95], [-3.91, -5.893, 6.977], [-1.999, -2.05, 8.312], [-5.908, -1.906, 8.367], [-5.894, -5.916, 8.394], [-5.86, 1.975, 8.416], [-9.803, -1.931, 8.44], [-1.95, -0.123, 9.638], [-5.915, -3.878, 9.666], [-5.882, 0.024, 9.772], [-9.812, -3.913, 9.776], [-9.806, 0.031, 9.781], [-3.863, -0.167, 11.026], [-3.995, -3.946, 11.035], [-7.894, 3.644, 11.039], [-7.82, -3.769, 11.081], [-7.817, 0.332, 11.198], [-4.777, -6.094, 12.35], [-7.267, -5.944, 12.382], [-8.253, -1.709, 12.514], [-3.86, -2.131, 12.648], [-6.944, 2.14, 12.766], [-1.229, -1.601, 14.398], [-4.998, 0.176, 14.427], [-6.719, -3.61, 14.426], [-2.76, -5.569, 14.496], [-5.905, -6.565, 14.652], [-7.779, -0.641, 14.756], [-3.938, -2.695, 15.116], [-9.905, -4.663, 15.12], [-7.881, -5.598, 16.518], [-3.992, -7.565, 16.53], [-2.976, -0.512, 16.567], [-8.78, -2.709, 16.601], [-6.942, 1.293, 16.555], [-1.859, -3.705, 16.595], [-4.938, -4.758, 16.596], [-5.975, -1.637, 16.644], [-7.87, -0.706, 18.565], [-9.852, -4.63, 18.692], [-3.928, -2.659, 18.424], [-5.913, -6.591, 18.569], [-4.939, 0.325, 18.627], [-6.866, -3.674, 18.629], [-1.011, -1.67, 18.604], [-2.964, -5.637, 18.626], [-5.891, -1.675, 20.569], [-7.825, -5.621, 20.611], [-1.993, -3.658, 20.555], [-3.998, -7.574, 20.605], [-6.922, 1.226, 20.589], [-8.836, -2.636, 20.587], [-2.966, -0.702, 20.572], [-4.923, -4.64, 20.592], [-7.87, -0.696, 22.683], [-9.831, -4.634, 22.551], [-3.943, -2.673, 22.575], [-5.906, -6.602, 22.704], [-4.92, 0.299, 22.588], [-6.893, -3.609, 22.582], [-1.001, -1.738, 22.57], [-2.965, -5.63, 22.59], [-5.824, -1.662, 24.591], [-7.903, -5.526, 24.59], [-2.035, -3.704, 24.594], [-3.895, -7.683, 24.527], [-6.834, 1.328, 24.603], [-8.895, -2.698, 24.59], [-2.961, -0.792, 24.547], [-4.932, -4.55, 24.569]]}}, {"contact_face": "(110)", "contact_strains_percent": [-0.8, -6.4], "area_angstrom2": 92.7, "formula": "As30Ga54La23P30Pd51", "electron_barrier_eV": 0.92, "hole_barrier_eV": 0.89, "interface_energy_J_per_m2": 0.15, "rough_electron_barriers_at_the_semiconductors_upper_and_lower_faces_from_the_field_in_its_middle_eV": [0.77, 1.07], "k_mesh": [6, 2, 1], "largest_force_eV_per_angstrom": 0.077, "relaxation_settled": true, "thickest_mixed_layer_angstrom": 2.2, "contact_atoms": 74, "contact_atoms_over_3.6_angstrom_from_the_semiconductors": 49, "structure_from_the_learned_potential": {"lattice_angstrom": [[3.93, 3.931, 0.0], [-11.791, 11.792, 0.0], [4.498, -0.989, 41.987]], "species": ["Pd", "La", "Pd", "Pd", "La", "La", "La", "Pd", "Pd", "Pd", "Pd", "Pd", "Pd", "P", "Pd", "Pd", "Pd", "Pd", "La", "La", "Pd", "La", "La", "La", "Pd", "P", "P", "P", "P", "P", "Ga", "Ga", "Ga", "Ga", "Ga", "Ga", "As", "As", "As", "As", "As", "As", "Ga", "Ga", "Ga", "Ga", "Ga", "Ga", "P", "P", "P", "P", "P", "P", "Ga", "Ga", "Ga", "Ga", "Ga", "Ga", "As", "As", "As", "As", "As", "As", "Ga", "Ga", "Ga", "Ga", "Ga", "Ga", "P", "P", "P", "P", "P", "P", "Ga", "Ga", "Ga", "Ga", "Ga", "Ga", "As", "As", "As", "As", "As", "As", "Ga", "Ga", "Ga", "Ga", "Ga", "Ga", "P", "P", "P", "P", "P", "P", "Ga", "Ga", "Ga", "Ga", "Ga", "Ga", "As", "As", "As", "As", "As", "As", "Ga", "Ga", "Ga", "Ga", "Ga", "Ga", "P", "P", "P", "P", "P", "P", "Ga", "Ga", "Ga", "Ga", "Ga", "Ga", "Pd", "As", "As", "As", "As", "As", "As", "La", "La", "La", "La", "La", "La", "Pd", "Pd", "Pd", "Pd", "Pd", "Pd", "Pd", "Pd", "Pd", "Pd", "Pd", "La", "La", "Pd", "Pd", "La", "La", "Pd", "Pd", "Pd", "Pd", "Pd", "Pd", "Pd", "Pd", "Pd", "Pd", "Pd", "Pd", "Pd", "Pd", "La", "La", "La", "La", "Pd", "Pd", "Pd", "Pd", "Pd", "Pd", "Pd", "Pd"], "cartesian_positions_angstrom": [[2.7, 3.552, -17.842], [-2.247, 4.551, -17.915], [-0.317, 6.544, -17.64], [-3.124, 9.395, -17.573], [-5.236, 7.581, -17.419], [-8.122, 10.513, -17.415], [0.879, 1.453, -17.503], [-4.751, 11.608, -16.825], [-7.141, 13.455, -16.899], [-1.771, 2.01, -16.456], [0.232, 4.027, -16.401], [-4.713, 4.958, -16.08], [-2.685, 6.99, -16.059], [-6.948, 8.695, -15.202], [2.575, 3.55, -15.129], [-10.158, 11.467, -15.103], [-2.144, 4.308, -14.948], [-6.489, 10.972, -14.838], [-3.657, 9.917, -14.415], [-0.099, 6.156, -14.276], [-8.755, 9.294, -13.754], [-0.06, 1.991, -13.77], [-7.92, 13.32, -13.775], [-3.999, 6.158, -13.439], [-6.001, 8.642, -12.927], [1.972, 3.898, -12.698], [-9.852, 11.406, -12.659], [-1.966, 8.035, -12.555], [-5.836, 11.312, -12.54], [-1.999, 3.997, -12.556], [-7.719, 7.863, -11.291], [-4.174, 8.188, -11.217], [0.002, 3.998, -11.202], [-7.88, 15.596, -11.188], [-7.853, 11.529, -11.17], [-0.04, 7.892, -11.099], [-3.943, 6.047, -9.822], [0.011, 1.936, -9.824], [-7.88, 13.62, -9.793], [0.013, 5.909, -9.714], [-3.886, 9.948, -9.657], [-7.873, 9.697, -9.67], [-2.0, 5.928, -8.33], [-9.829, 13.725, -8.334], [-1.93, 1.962, -8.311], [-5.847, 5.913, -8.29], [-5.932, 13.725, -8.296], [-5.882, 9.84, -8.274], [-5.912, 11.79, -6.933], [-9.841, 11.777, -6.971], [-1.953, 7.869, -6.959], [-5.881, 7.868, -6.941], [1.969, 3.912, -6.984], [-1.965, 3.942, -6.984], [-7.861, 7.862, -5.61], [-7.861, 11.792, -5.61], [-3.93, 3.931, -5.61], [-3.93, 7.862, -5.61], [0.0, 0.0, -5.61], [0.0, 3.931, -5.61], [-7.861, 9.827, -4.171], [-7.861, 13.758, -4.171], [-3.93, 5.896, -4.171], [-3.93, 9.827, -4.171], [0.0, 1.965, -4.171], [0.0, 5.896, -4.171], [-5.896, 13.758, -2.731], [-9.826, 13.758, -2.731], [-1.965, 9.827, -2.731], [-5.896, 9.827, -2.731], [1.965, 5.896, -2.731], [-1.965, 5.896, -2.731], [-5.896, 11.792, -1.39], [-9.826, 11.792, -1.39], [-1.965, 7.862, -1.39], [-5.896, 7.862, -1.39], [1.965, 3.931, -1.39], [-1.965, 3.931, -1.39], [-7.861, 7.862, -0.048], [-7.861, 11.792, -0.048], [-3.93, 3.931, -0.048], [-3.93, 7.862, -0.048], [0.0, 0.0, -0.048], [0.0, 3.931, -0.048], [-7.861, 9.827, 1.39], [-7.861, 13.758, 1.39], [-3.93, 5.896, 1.39], [-3.93, 9.827, 1.39], [0.0, 1.965, 1.39], [0.0, 5.896, 1.39], [-5.896, 13.758, 2.83], [-9.826, 13.758, 2.83], [-1.965, 9.827, 2.83], [-5.896, 9.827, 2.83], [1.965, 5.896, 2.83], [-1.965, 5.896, 2.83], [-5.896, 11.792, 4.172], [-9.826, 11.792, 4.172], [-1.965, 7.862, 4.172], [-5.896, 7.862, 4.172], [1.965, 3.931, 4.172], [-1.965, 3.931, 4.172], [-7.861, 7.862, 5.513], [-7.861, 11.792, 5.513], [-3.93, 3.931, 5.513], [-3.93, 7.862, 5.513], [0.0, 0.0, 5.513], [0.0, 3.931, 5.513], [-7.869, 9.834, 6.964], [-7.865, 13.756, 6.961], [-3.932, 5.894, 6.967], [-3.944, 9.827, 6.957], [0.023, 1.958, 6.961], [0.001, 5.896, 6.96], [-1.947, 1.966, 8.361], [-5.911, 13.723, 8.39], [-1.98, 9.817, 8.38], [-5.907, 9.869, 8.389], [-1.96, 5.906, 8.392], [-9.811, 13.74, 8.415], [-5.966, 7.879, 9.682], [-1.9, 3.917, 9.713], [1.984, 3.942, 9.761], [-1.969, 7.86, 9.756], [-9.826, 11.749, 9.78], [-5.912, 11.807, 9.792], [-4.053, 7.88, 10.998], [-3.83, 3.924, 11.016], [-7.854, 7.932, 11.118], [-0.0, 3.925, 11.139], [-7.86, 11.713, 11.168], [3.926, 3.935, 11.178], [1.905, 1.926, 11.515], [-3.942, 5.909, 12.495], [-4.035, 9.856, 12.553], [0.09, 5.904, 12.611], [-7.807, 9.766, 12.77], [-7.734, 13.749, 12.816], [-0.216, 1.988, 12.849], [-1.996, 7.893, 13.377], [-5.815, 11.686, 14.108], [1.823, 3.983, 14.165], [-9.734, 11.733, 14.219], [-2.21, 4.177, 14.62], [-5.732, 7.683, 14.588], [-0.385, 6.265, 15.169], [-3.692, 9.576, 15.147], [0.158, 1.715, 15.414], [-7.939, 13.848, 15.489], [-4.988, 5.018, 16.19], [-3.077, 6.953, 16.198], [-7.936, 7.995, 16.606], [-6.033, 9.901, 16.62], [-0.194, 4.066, 16.803], [-2.139, 2.155, 16.831], [-9.932, 11.964, 16.972], [-6.604, 12.49, 17.903], [2.432, 3.452, 17.921], [-5.39, 7.338, 17.973], [-2.775, 4.72, 18.01], [-0.752, 6.631, 18.196], [-3.494, 9.385, 18.143], [-8.298, 10.249, 18.128], [0.188, 1.76, 18.284], [-5.945, 9.885, 19.646], [-8.971, 12.896, 19.61], [-0.179, 4.131, 19.704], [-3.132, 7.036, 19.803], [-7.929, 7.902, 19.643], [-10.934, 10.936, 19.6], [-2.177, 2.131, 19.712], [-5.092, 5.077, 19.865], [-6.504, 12.375, 21.109], [2.309, 3.558, 21.046], [-0.638, 6.543, 21.311], [-3.576, 9.478, 21.343], [-8.47, 10.402, 21.1], [0.317, 1.616, 21.259], [-2.604, 4.556, 21.227], [-5.547, 7.512, 21.4], [-8.04, 7.975, 22.726], [-10.932, 10.88, 22.656], [-2.173, 2.132, 22.778], [-5.021, 5.101, 22.948], [-6.046, 9.988, 22.713], [-8.934, 12.86, 22.63], [-0.205, 4.116, 22.768], [-2.998, 7.063, 22.73]]}, "structure_relaxed_in_r2scan": {"lattice_angstrom": [[3.93, 3.931, 0.0], [-11.791, 11.792, 0.0], [4.509, -1.02, 42.018]], "species": ["Pd", "La", "Pd", "Pd", "La", "La", "La", "Pd", "Pd", "Pd", "Pd", "Pd", "Pd", "P", "Pd", "Pd", "Pd", "Pd", "La", "La", "Pd", "La", "La", "La", "Pd", "P", "P", "P", "P", "P", "Ga", "Ga", "Ga", "Ga", "Ga", "Ga", "As", "As", "As", "As", "As", "As", "Ga", "Ga", "Ga", "Ga", "Ga", "Ga", "P", "P", "P", "P", "P", "P", "Ga", "Ga", "Ga", "Ga", "Ga", "Ga", "As", "As", "As", "As", "As", "As", "Ga", "Ga", "Ga", "Ga", "Ga", "Ga", "P", "P", "P", "P", "P", "P", "Ga", "Ga", "Ga", "Ga", "Ga", "Ga", "As", "As", "As", "As", "As", "As", "Ga", "Ga", "Ga", "Ga", "Ga", "Ga", "P", "P", "P", "P", "P", "P", "Ga", "Ga", "Ga", "Ga", "Ga", "Ga", "As", "As", "As", "As", "As", "As", "Ga", "Ga", "Ga", "Ga", "Ga", "Ga", "P", "P", "P", "P", "P", "P", "Ga", "Ga", "Ga", "Ga", "Ga", "Ga", "Pd", "As", "As", "As", "As", "As", "As", "La", "La", "La", "La", "La", "La", "Pd", "Pd", "Pd", "Pd", "Pd", "Pd", "Pd", "Pd", "Pd", "Pd", "Pd", "La", "La", "Pd", "Pd", "La", "La", "Pd", "Pd", "Pd", "Pd", "Pd", "Pd", "Pd", "Pd", "Pd", "Pd", "Pd", "Pd", "Pd", "Pd", "La", "La", "La", "La", "Pd", "Pd", "Pd", "Pd", "Pd", "Pd", "Pd", "Pd"], "cartesian_positions_angstrom": [[2.782, 3.523, -17.686], [-2.271, 4.589, -17.889], [-0.295, 6.546, -17.765], [-3.121, 9.383, -17.553], [-5.244, 7.586, -17.403], [-8.055, 10.564, -17.472], [0.873, 1.519, -17.586], [-4.78, 11.537, -16.8], [-7.062, 13.487, -17.07], [-1.757, 2.026, -16.447], [0.203, 4.058, -16.438], [-4.701, 4.969, -16.095], [-2.683, 6.988, -16.097], [-7.136, 8.703, -15.267], [2.402, 3.661, -14.974], [-10.264, 11.418, -15.155], [-2.1, 4.316, -14.881], [-6.388, 10.776, -14.628], [-3.58, 9.873, -14.34], [-0.163, 6.269, -14.486], [-8.794, 9.409, -13.688], [-0.108, 2.031, -13.752], [-7.962, 13.21, -14.097], [-3.989, 6.121, -13.405], [-6.038, 8.381, -13.053], [2.012, 3.806, -12.592], [-9.839, 11.442, -12.669], [-1.975, 8.009, -12.482], [-5.859, 11.525, -12.477], [-2.011, 3.943, -12.505], [-7.707, 7.873, -11.26], [-4.244, 8.185, -11.205], [0.024, 3.978, -11.183], [-7.835, 15.559, -11.187], [-7.864, 11.665, -11.172], [-0.049, 7.869, -11.057], [-3.958, 6.043, -9.8], [0.028, 1.918, -9.807], [-7.868, 13.656, -9.717], [0.011, 5.888, -9.695], [-3.91, 9.953, -9.643], [-7.856, 9.764, -9.703], [-2.006, 5.918, -8.32], [-9.837, 13.736, -8.301], [-1.917, 1.95, -8.308], [-5.86, 5.906, -8.277], [-5.9, 13.731, -8.287], [-5.901, 9.857, -8.263], [-5.9, 11.798, -6.92], [-9.832, 11.779, -6.952], [-1.957, 7.864, -6.948], [-5.888, 7.873, -6.936], [1.967, 3.918, -6.959], [-1.967, 3.934, -6.974], [-7.861, 7.862, -5.61], [-7.861, 11.792, -5.61], [-3.93, 3.931, -5.61], [-3.93, 7.862, -5.61], [0.0, 0.0, -5.61], [0.0, 3.931, -5.61], [-7.861, 9.827, -4.171], [-7.861, 13.758, -4.171], [-3.93, 5.896, -4.171], [-3.93, 9.827, -4.171], [0.0, 1.965, -4.171], [0.0, 5.896, -4.171], [-5.896, 13.758, -2.731], [-9.826, 13.758, -2.731], [-1.965, 9.827, -2.731], [-5.896, 9.827, -2.731], [1.965, 5.896, -2.731], [-1.965, 5.896, -2.731], [-5.896, 11.792, -1.39], [-9.826, 11.792, -1.39], [-1.965, 7.862, -1.39], [-5.896, 7.862, -1.39], [1.965, 3.931, -1.39], [-1.965, 3.931, -1.39], [-7.861, 7.862, -0.048], [-7.861, 11.792, -0.048], [-3.93, 3.931, -0.048], [-3.93, 7.862, -0.048], [0.0, 0.0, -0.048], [0.0, 3.931, -0.048], [-7.861, 9.827, 1.39], [-7.861, 13.758, 1.39], [-3.93, 5.896, 1.39], [-3.93, 9.827, 1.39], [0.0, 1.965, 1.39], [0.0, 5.896, 1.39], [-5.896, 13.758, 2.83], [-9.826, 13.758, 2.83], [-1.965, 9.827, 2.83], [-5.896, 9.827, 2.83], [1.965, 5.896, 2.83], [-1.965, 5.896, 2.83], [-5.896, 11.792, 4.172], [-9.826, 11.792, 4.172], [-1.965, 7.862, 4.172], [-5.896, 7.862, 4.172], [1.965, 3.931, 4.172], [-1.965, 3.931, 4.172], [-7.861, 7.862, 5.513], [-7.861, 11.792, 5.513], [-3.93, 3.931, 5.513], [-3.93, 7.862, 5.513], [0.0, 0.0, 5.513], [0.0, 3.931, 5.513], [-7.874, 9.833, 6.95], [-7.858, 13.758, 6.942], [-3.926, 5.896, 6.958], [-3.942, 9.827, 6.948], [0.018, 1.961, 6.952], [0.004, 5.898, 6.952], [-1.949, 1.962, 8.37], [-5.912, 13.727, 8.386], [-1.976, 9.813, 8.377], [-5.913, 9.871, 8.38], [-1.955, 5.914, 8.396], [-9.805, 13.75, 8.39], [-5.969, 7.883, 9.665], [-1.892, 3.915, 9.701], [1.996, 3.936, 9.742], [-1.965, 7.871, 9.752], [-9.818, 11.764, 9.73], [-5.906, 11.809, 9.772], [-4.055, 7.885, 10.972], [-3.821, 3.928, 11.005], [-7.852, 7.92, 11.106], [-0.0, 3.901, 11.138], [-7.874, 11.714, 11.12], [3.924, 3.967, 11.163], [1.791, 1.921, 11.524], [-3.969, 5.92, 12.445], [-4.07, 9.856, 12.523], [-0.002, 5.896, 12.55], [-7.822, 9.789, 12.705], [-7.753, 13.751, 12.736], [-0.329, 2.009, 12.852], [-2.009, 7.9, 13.414], [-5.838, 11.692, 14.119], [1.767, 4.007, 14.181], [-9.787, 11.745, 14.132], [-2.318, 4.302, 14.825], [-5.684, 7.624, 14.762], [-0.313, 6.222, 15.098], [-3.736, 9.612, 15.103], [0.162, 1.688, 15.4], [-7.954, 13.808, 15.486], [-5.0, 5.025, 16.266], [-3.077, 6.973, 16.267], [-7.936, 7.996, 16.646], [-6.028, 9.902, 16.666], [-0.19, 4.054, 16.813], [-2.13, 2.149, 16.848], [-9.888, 11.983, 16.954], [-6.578, 12.478, 17.958], [2.421, 3.458, 17.974], [-5.385, 7.357, 18.071], [-2.769, 4.72, 18.091], [-0.734, 6.609, 18.19], [-3.482, 9.391, 18.141], [-8.306, 10.271, 18.119], [0.208, 1.733, 18.229], [-5.954, 9.906, 19.669], [-8.964, 12.893, 19.644], [-0.156, 4.099, 19.729], [-3.105, 7.03, 19.847], [-7.94, 7.923, 19.672], [-10.921, 10.938, 19.613], [-2.153, 2.108, 19.736], [-5.068, 5.065, 19.866], [-6.51, 12.404, 21.135], [2.334, 3.541, 21.107], [-0.654, 6.548, 21.339], [-3.547, 9.465, 21.353], [-8.472, 10.427, 21.129], [0.344, 1.592, 21.22], [-2.598, 4.546, 21.282], [-5.527, 7.506, 21.402], [-8.024, 7.985, 22.702], [-10.906, 10.873, 22.706], [-2.16, 2.112, 22.758], [-5.007, 5.075, 22.956], [-6.03, 10.005, 22.658], [-8.925, 12.843, 22.688], [-0.19, 4.096, 22.755], [-3.02, 7.064, 22.797]]}}, {"contact_face": "(110)", "contact_strains_percent": [-0.8, -6.4], "area_angstrom2": 92.7, "formula": "As24Ga51La22P29Pd52", "electron_barrier_eV": 1.12, "hole_barrier_eV": 0.69, "interface_energy_J_per_m2": 0.12, "rough_electron_barriers_at_the_semiconductors_upper_and_lower_faces_from_the_field_in_its_middle_eV": [1.38, 0.86], "k_mesh": [4, 2, 1], "largest_force_eV_per_angstrom": 0.114, "relaxation_settled": true, "thickest_mixed_layer_angstrom": 3.8, "contact_atoms": 74, "contact_atoms_over_3.6_angstrom_from_the_semiconductors": 36, "structure_from_the_learned_potential": {"lattice_angstrom": [[0.0, 7.861, 0.0], [-11.791, 0.0, 0.0], [1.947, 2.829, 39.458]], "species": ["Pd", "Pd", "La", "Pd", "Pd", "La", "La", "La", "Pd", "Pd", "Pd", "Pd", "Pd", "Pd", "Pd", "Pd", "P", "La", "P", "La", "P", "La", "La", "P", "Pd", "Pd", "Pd", "Pd", "P", "La", "Ga", "Ga", "Ga", "Ga", "Ga", "Ga", "La", "As", "As", "As", "As", "As", "As", "Ga", "Ga", "Ga", "Ga", "Ga", "Ga", "P", "P", "P", "P", "P", "P", "Ga", "Ga", "Ga", "Ga", "Ga", "Ga", "As", "As", "As", "As", "As", "As", "Ga", "Ga", "Ga", "Ga", "Ga", "Ga", "P", "P", "P", "P", "P", "P", "Ga", "Ga", "Ga", "Ga", "Ga", "Ga", "As", "As", "As", "As", "As", "As", "Ga", "Ga", "Ga", "Ga", "Ga", "Ga", "P", "P", "P", "P", "P", "P", "Ga", "Ga", "Ga", "Ga", "Ga", "Ga", "As", "As", "As", "As", "As", "As", "Ga", "Ga", "Ga", "Ga", "Ga", "Ga", "P", "P", "P", "P", "P", "P", "Pd", "Pd", "La", "La", "La", "La", "Pd", "Ga", "Ga", "Ga", "Pd", "Pd", "Pd", "Pd", "Pd", "Pd", "Pd", "Pd", "Pd", "La", "Pd", "Pd", "Pd", "La", "Pd", "La", "La", "Pd", "Pd", "Pd", "Pd", "Pd", "Pd", "Pd", "Pd", "Pd", "Pd", "Pd", "Pd", "La", "La", "La", "La", "Pd", "Pd", "Pd", "Pd", "Pd", "Pd", "Pd", "Pd"], "cartesian_positions_angstrom": [[-10.307, 3.057, -17.893], [-10.445, 7.01, -17.906], [-1.562, 6.919, -17.985], [-4.481, 6.714, -17.82], [-4.472, 3.556, -17.764], [-7.361, 3.092, -17.718], [-1.734, 3.004, -17.65], [-7.289, 7.025, -17.642], [-9.131, 5.118, -16.481], [-11.704, 1.178, -16.49], [-5.214, 1.178, -16.603], [-0.066, 4.861, -16.437], [-8.971, 0.956, -16.358], [-3.056, 5.287, -15.988], [-5.932, 4.951, -15.892], [-2.719, 0.451, -15.827], [-6.846, 1.671, -14.876], [-11.381, 6.99, -14.629], [-7.939, 5.614, -14.513], [-9.683, 2.929, -14.545], [-1.17, 1.767, -14.482], [-3.982, 2.93, -14.395], [-5.152, 6.966, -14.068], [-2.337, 5.603, -13.753], [-8.196, 7.881, -13.719], [-0.55, 3.962, -13.681], [-6.742, 3.882, -13.341], [-2.255, 7.977, -13.083], [-10.104, 0.772, -12.493], [-9.607, 5.872, -11.856], [-10.688, 2.979, -11.712], [-5.028, 4.109, -11.504], [-6.926, 7.801, -11.421], [-4.109, 0.244, -11.337], [-0.48, 7.921, -11.356], [-7.932, 3.463, -11.208], [-1.884, 4.05, -11.129], [-4.019, 6.018, -9.911], [-4.043, 2.172, -9.823], [-7.701, 5.716, -9.768], [-0.055, 1.913, -9.748], [-11.799, 5.921, -9.79], [-7.783, 1.614, -9.71], [-9.819, 1.832, -8.328], [-2.064, 2.067, -8.294], [-9.774, 5.85, -8.336], [-2.006, 5.995, -8.338], [-5.905, 1.988, -8.254], [-5.807, 5.889, -8.244], [-9.828, 7.786, -6.945], [-9.823, 3.858, -7.016], [-5.878, 7.866, -6.94], [-5.886, 3.933, -6.926], [-1.988, 7.932, -6.991], [-1.978, 4.019, -6.964], [-7.861, 7.862, -5.61], [-7.861, 3.931, -5.61], [-3.93, 7.862, -5.61], [-3.93, 3.931, -5.61], [0.0, 0.0, -5.61], [0.0, 3.931, -5.61], [-7.861, 1.965, -4.171], [-7.861, 5.896, -4.171], [-3.93, 1.965, -4.171], [-3.93, 5.896, -4.171], [-11.791, 1.965, -4.171], [-11.791, 5.896, -4.171], [-9.826, 1.965, -2.731], [-9.826, 5.896, -2.731], [-5.896, 1.965, -2.731], [-5.896, 5.896, -2.731], [-1.965, 1.965, -2.731], [-1.965, 5.896, -2.731], [-9.826, 7.862, -1.39], [-9.826, 3.931, -1.39], [-5.896, 7.862, -1.39], [-5.896, 3.931, -1.39], [-1.965, 7.862, -1.39], [-1.965, 3.931, -1.39], [-7.861, 7.862, -0.048], [-7.861, 3.931, -0.048], [-3.93, 7.862, -0.048], [-3.93, 3.931, -0.048], [0.0, 0.0, -0.048], [0.0, 3.931, -0.048], [-7.861, 1.965, 1.39], [-7.861, 5.896, 1.39], [-3.93, 1.965, 1.39], [-3.93, 5.896, 1.39], [-11.791, 1.965, 1.39], [-11.791, 5.896, 1.39], [-9.826, 1.965, 2.83], [-9.826, 5.896, 2.83], [-5.896, 1.965, 2.83], [-5.896, 5.896, 2.83], [-1.965, 1.965, 2.83], [-1.965, 5.896, 2.83], [-9.826, 7.862, 4.172], [-9.826, 3.931, 4.172], [-5.896, 7.862, 4.172], [-5.896, 3.931, 4.172], [-1.965, 7.862, 4.172], [-1.965, 3.931, 4.172], [-7.861, 7.862, 5.513], [-7.861, 3.931, 5.513], [-3.93, 7.862, 5.513], [-3.93, 3.931, 5.513], [0.0, 0.0, 5.513], [0.0, 3.931, 5.513], [-7.851, 1.968, 6.922], [-7.806, 5.898, 6.96], [-3.946, 1.964, 6.99], [-3.927, 5.897, 7.001], [-11.814, 1.964, 6.917], [-11.8, 5.89, 6.915], [-9.83, 5.877, 8.295], [-9.846, 1.954, 8.299], [-1.925, 5.878, 8.397], [-1.947, 1.961, 8.393], [-5.927, 1.954, 8.438], [-5.866, 5.952, 8.516], [-9.849, 7.842, 9.679], [-9.84, 3.911, 9.69], [-1.778, 7.849, 9.754], [-1.803, 3.913, 9.783], [-6.096, 3.918, 9.829], [-6.111, 0.057, 9.896], [-11.642, 3.92, 11.157], [-11.641, 7.85, 11.156], [-8.176, 5.874, 11.264], [-8.236, 1.91, 11.312], [-2.678, 5.909, 11.811], [-2.633, 1.907, 11.881], [-5.322, 0.798, 11.933], [-5.487, 3.43, 12.043], [-11.286, 5.886, 12.567], [-11.272, 1.958, 12.564], [-5.5, 5.981, 12.569], [-9.926, 3.923, 13.538], [-9.903, -0.014, 13.506], [-1.039, 3.943, 13.747], [-1.029, 7.834, 13.765], [-7.252, 4.004, 13.733], [-7.219, 7.812, 13.746], [-3.801, 3.998, 13.823], [-3.771, 7.796, 13.967], [-5.568, 1.959, 15.071], [-8.538, 1.939, 15.224], [-8.555, 5.947, 15.304], [-2.482, 1.995, 15.285], [-5.562, 5.918, 15.433], [-2.448, 5.871, 15.37], [-11.344, 5.9, 15.569], [-11.343, 1.955, 15.545], [-4.053, 3.887, 16.814], [-9.872, 3.925, 16.98], [-4.065, 0.061, 16.89], [-9.921, 0.005, 17.086], [-7.01, 3.878, 16.822], [-1.097, 3.918, 16.953], [-6.987, 0.07, 16.921], [-1.096, 0.018, 16.956], [-5.518, 2.043, 18.459], [-11.406, 2.042, 18.52], [-5.511, 5.843, 18.492], [-11.421, 5.809, 18.562], [-2.61, 1.988, 18.477], [-8.404, 1.981, 18.556], [-2.608, 5.891, 18.452], [-8.371, 5.876, 18.519], [-1.223, 3.952, 20.217], [-6.904, 3.909, 20.147], [-1.017, -0.027, 19.87], [-6.918, 0.034, 20.068], [-4.043, 3.95, 20.083], [-9.959, 3.986, 20.08], [-4.123, 0.032, 19.918], [-9.932, -0.096, 20.049]]}, "structure_relaxed_in_r2scan": {"lattice_angstrom": [[0.0, 7.861, 0.0], [-11.791, 0.0, 0.0], [1.951, 2.848, 39.48]], "species": ["Pd", "Pd", "La", "Pd", "Pd", "La", "La", "La", "Pd", "Pd", "Pd", "Pd", "Pd", "Pd", "Pd", "Pd", "P", "La", "P", "La", "P", "La", "La", "P", "Pd", "Pd", "Pd", "Pd", "P", "La", "Ga", "Ga", "Ga", "Ga", "Ga", "Ga", "La", "As", "As", "As", "As", "As", "As", "Ga", "Ga", "Ga", "Ga", "Ga", "Ga", "P", "P", "P", "P", "P", "P", "Ga", "Ga", "Ga", "Ga", "Ga", "Ga", "As", "As", "As", "As", "As", "As", "Ga", "Ga", "Ga", "Ga", "Ga", "Ga", "P", "P", "P", "P", "P", "P", "Ga", "Ga", "Ga", "Ga", "Ga", "Ga", "As", "As", "As", "As", "As", "As", "Ga", "Ga", "Ga", "Ga", "Ga", "Ga", "P", "P", "P", "P", "P", "P", "Ga", "Ga", "Ga", "Ga", "Ga", "Ga", "As", "As", "As", "As", "As", "As", "Ga", "Ga", "Ga", "Ga", "Ga", "Ga", "P", "P", "P", "P", "P", "P", "Pd", "Pd", "La", "La", "La", "La", "Pd", "Ga", "Ga", "Ga", "Pd", "Pd", "Pd", "Pd", "Pd", "Pd", "Pd", "Pd", "Pd", "La", "Pd", "Pd", "Pd", "La", "Pd", "La", "La", "Pd", "Pd", "Pd", "Pd", "Pd", "Pd", "Pd", "Pd", "Pd", "Pd", "Pd", "Pd", "La", "La", "La", "La", "Pd", "Pd", "Pd", "Pd", "Pd", "Pd", "Pd", "Pd"], "cartesian_positions_angstrom": [[-10.32, 3.065, -17.888], [-10.45, 6.969, -17.886], [-1.572, 6.901, -17.992], [-4.5, 6.695, -17.826], [-4.458, 3.592, -17.761], [-7.356, 3.082, -17.769], [-1.731, 3.007, -17.715], [-7.296, 6.994, -17.679], [-9.147, 5.114, -16.42], [-11.699, 1.176, -16.488], [-5.201, 1.2, -16.621], [-0.095, 4.845, -16.395], [-8.949, 0.942, -16.369], [-3.062, 5.317, -15.978], [-5.953, 4.899, -15.883], [-2.703, 0.511, -15.829], [-6.842, 1.634, -14.945], [-11.349, 7.009, -14.656], [-7.888, 5.608, -14.526], [-9.627, 2.9, -14.546], [-1.119, 1.764, -14.475], [-3.908, 2.96, -14.431], [-5.12, 7.004, -14.133], [-2.227, 5.604, -13.82], [-8.161, 7.857, -13.741], [-0.475, 3.938, -13.662], [-6.766, 3.816, -13.389], [-2.227, 7.949, -13.1], [-10.01, 0.739, -12.41], [-9.646, 5.846, -11.926], [-10.683, 2.959, -11.726], [-5.067, 4.007, -11.534], [-6.943, 7.836, -11.42], [-4.048, 0.211, -11.343], [-0.47, 7.94, -11.32], [-7.919, 3.477, -11.188], [-1.915, 4.107, -11.176], [-4.024, 5.99, -9.875], [-4.035, 2.154, -9.822], [-7.774, 5.763, -9.776], [-0.054, 1.959, -9.747], [-11.809, 5.922, -9.775], [-7.779, 1.624, -9.688], [-9.815, 1.856, -8.333], [-2.076, 2.073, -8.297], [-9.801, 5.873, -8.315], [-2.03, 6.0, -8.328], [-5.89, 1.978, -8.247], [-5.843, 5.88, -8.263], [-9.833, 7.81, -6.942], [-9.823, 3.876, -7.0], [-5.882, 7.854, -6.936], [-5.893, 3.933, -6.925], [-1.984, 7.938, -6.979], [-1.976, 4.019, -6.958], [-7.861, 7.862, -5.61], [-7.861, 3.931, -5.61], [-3.93, 7.862, -5.61], [-3.93, 3.931, -5.61], [0.0, 0.0, -5.61], [0.0, 3.931, -5.61], [-7.861, 1.965, -4.171], [-7.861, 5.896, -4.171], [-3.93, 1.965, -4.171], [-3.93, 5.896, -4.171], [-11.791, 1.965, -4.171], [-11.791, 5.896, -4.171], [-9.826, 1.965, -2.731], [-9.826, 5.896, -2.731], [-5.896, 1.965, -2.731], [-5.896, 5.896, -2.731], [-1.965, 1.965, -2.731], [-1.965, 5.896, -2.731], [-9.826, 7.862, -1.39], [-9.826, 3.931, -1.39], [-5.896, 7.862, -1.39], [-5.896, 3.931, -1.39], [-1.965, 7.862, -1.39], [-1.965, 3.931, -1.39], [-7.861, 7.862, -0.048], [-7.861, 3.931, -0.048], [-3.93, 7.862, -0.048], [-3.93, 3.931, -0.048], [0.0, 0.0, -0.048], [0.0, 3.931, -0.048], [-7.861, 1.965, 1.39], [-7.861, 5.896, 1.39], [-3.93, 1.965, 1.39], [-3.93, 5.896, 1.39], [-11.791, 1.965, 1.39], [-11.791, 5.896, 1.39], [-9.826, 1.965, 2.83], [-9.826, 5.896, 2.83], [-5.896, 1.965, 2.83], [-5.896, 5.896, 2.83], [-1.965, 1.965, 2.83], [-1.965, 5.896, 2.83], [-9.826, 7.862, 4.172], [-9.826, 3.931, 4.172], [-5.896, 7.862, 4.172], [-5.896, 3.931, 4.172], [-1.965, 7.862, 4.172], [-1.965, 3.931, 4.172], [-7.861, 7.862, 5.513], [-7.861, 3.931, 5.513], [-3.93, 7.862, 5.513], [-3.93, 3.931, 5.513], [0.0, 0.0, 5.513], [0.0, 3.931, 5.513], [-7.85, 1.97, 6.906], [-7.798, 5.902, 6.948], [-3.941, 1.967, 6.979], [-3.926, 5.9, 6.993], [-11.811, 1.964, 6.923], [-11.79, 5.889, 6.921], [-9.819, 5.869, 8.305], [-9.838, 1.95, 8.306], [-1.915, 5.873, 8.401], [-1.943, 1.961, 8.404], [-5.932, 1.972, 8.422], [-5.866, 5.974, 8.514], [-9.793, 7.837, 9.677], [-9.763, 3.902, 9.69], [-1.797, 7.847, 9.759], [-1.83, 3.912, 9.79], [-6.057, 3.932, 9.797], [-6.109, 0.094, 9.853], [-11.629, 3.924, 11.133], [-11.624, 7.842, 11.148], [-8.151, 5.86, 11.268], [-8.219, 1.889, 11.323], [-2.754, 5.9, 11.783], [-2.677, 1.884, 11.868], [-5.345, 0.746, 11.962], [-5.488, 3.455, 12.038], [-11.297, 5.879, 12.562], [-11.281, 1.964, 12.545], [-5.516, 5.962, 12.652], [-9.94, 3.924, 13.545], [-9.928, -0.005, 13.534], [-1.059, 3.945, 13.727], [-1.046, 7.828, 13.749], [-7.267, 3.994, 13.728], [-7.247, 7.807, 13.776], [-3.818, 3.977, 13.84], [-3.789, 7.814, 13.985], [-5.593, 1.96, 15.089], [-8.531, 1.962, 15.23], [-8.554, 5.912, 15.311], [-2.494, 1.989, 15.289], [-5.573, 5.914, 15.46], [-2.472, 5.867, 15.365], [-11.35, 5.905, 15.566], [-11.349, 1.959, 15.527], [-4.068, 3.885, 16.828], [-9.873, 3.929, 16.995], [-4.059, 0.054, 16.899], [-9.91, 0.003, 17.073], [-7.005, 3.873, 16.86], [-1.101, 3.921, 16.94], [-7.007, 0.066, 16.927], [-1.111, 0.011, 16.95], [-5.526, 2.025, 18.468], [-11.409, 2.046, 18.533], [-5.508, 5.852, 18.518], [-11.415, 5.798, 18.584], [-2.609, 1.999, 18.467], [-8.416, 1.984, 18.569], [-2.595, 5.869, 18.463], [-8.373, 5.877, 18.529], [-1.253, 3.932, 20.285], [-6.917, 3.909, 20.184], [-1.029, -0.011, 19.862], [-6.922, 0.035, 20.115], [-4.054, 3.94, 20.096], [-9.946, 3.977, 20.134], [-4.104, 0.034, 19.917], [-9.921, -0.078, 20.075]]}}, {"contact_face": "(210)", "contact_strains_percent": [4.6, -6.4], "area_angstrom2": 77.2, "formula": "As25Ga45La16P20Pd35", "electron_barrier_eV": 0.96, "hole_barrier_eV": 0.85, "interface_energy_J_per_m2": 0.1, "rough_electron_barriers_at_the_semiconductors_upper_and_lower_faces_from_the_field_in_its_middle_eV": [1.12, 0.81], "k_mesh": [4, 4, 1], "largest_force_eV_per_angstrom": 0.073, "relaxation_settled": true, "thickest_mixed_layer_angstrom": 4.2, "contact_atoms": 51, "contact_atoms_over_3.6_angstrom_from_the_semiconductors": 20, "structure_from_the_learned_potential": {"lattice_angstrom": [[-7.861, 3.931, 0.0], [-3.93, -7.861, 0.0], [0.217, -1.117, 38.258]], "species": ["Pd", "Pd", "Pd", "Pd", "Ga", "La", "La", "Pd", "Pd", "Pd", "Pd", "Pd", "Pd", "Pd", "Ga", "Ga", "La", "Ga", "Ga", "La", "La", "As", "As", "As", "As", "As", "Ga", "Ga", "Ga", "Ga", "Ga", "P", "P", "P", "P", "P", "Ga", "Ga", "Ga", "Ga", "Ga", "As", "As", "As", "As", "As", "Ga", "Ga", "Ga", "Ga", "Ga", "P", "P", "P", "P", "P", "Ga", "Ga", "Ga", "Ga", "Ga", "As", "As", "As", "As", "As", "Ga", "Ga", "Ga", "Ga", "Ga", "P", "P", "P", "P", "P", "Ga", "Ga", "Ga", "Ga", "Ga", "As", "As", "As", "As", "As", "Ga", "Ga", "Ga", "Ga", "Ga", "P", "P", "P", "P", "P", "Ga", "Ga", "Ga", "Ga", "La", "Ga", "As", "As", "As", "As", "Pd", "La", "La", "Pd", "As", "Pd", "Pd", "La", "La", "Pd", "Pd", "Pd", "Pd", "Pd", "Pd", "La", "La", "Pd", "Pd", "Pd", "Pd", "Pd", "Pd", "La", "La", "Pd", "Pd", "Pd", "Pd", "Pd", "Pd", "La", "La", "Pd", "Pd"], "cartesian_positions_angstrom": [[-9.623, -3.829, -15.564], [-5.628, -5.897, -15.849], [-9.326, 0.878, -15.434], [-5.931, -0.887, -15.581], [-3.578, -1.758, -15.097], [-6.678, -3.282, -14.445], [-10.987, -1.27, -14.52], [-6.814, 1.456, -14.453], [-1.63, -0.534, -13.924], [-4.246, 0.263, -13.661], [-8.082, -0.794, -13.655], [-3.74, -2.303, -12.668], [-8.749, -5.033, -13.075], [-6.097, -5.792, -13.162], [-7.141, 3.571, -13.282], [-9.132, -2.683, -12.402], [-5.916, 0.045, -11.496], [-4.899, -4.188, -11.567], [-7.382, -4.274, -11.116], [-1.904, 0.128, -11.11], [-9.714, 0.014, -10.975], [-7.802, 2.029, -9.881], [-3.962, -1.929, -9.951], [-3.928, -5.868, -9.817], [-7.816, -2.072, -9.864], [-3.972, 1.779, -9.624], [-1.919, -1.951, -8.328], [-9.789, -2.017, -8.325], [-5.867, -1.989, -8.331], [-5.966, 1.981, -8.259], [-5.856, -5.858, -8.249], [-9.837, -3.926, -6.943], [-1.96, -3.94, -6.996], [-5.89, -3.911, -6.946], [-5.908, -0.019, -6.965], [-1.951, -0.006, -6.955], [-7.861, -3.931, -5.61], [-7.861, 0.0, -5.61], [-3.93, -3.931, -5.61], [-3.93, 0.0, -5.61], [0.0, 0.0, -5.61], [-7.861, -1.965, -4.171], [-7.861, 1.965, -4.171], [-3.93, -1.965, -4.171], [-3.93, 1.965, -4.171], [-3.93, -5.896, -4.171], [-9.826, -1.965, -2.731], [-1.965, -1.965, -2.731], [-5.896, -1.965, -2.731], [-5.896, 1.965, -2.731], [-5.896, -5.896, -2.731], [-9.826, -3.931, -1.39], [-1.965, -3.931, -1.39], [-5.896, -3.931, -1.39], [-5.896, 0.0, -1.39], [-1.965, 0.0, -1.39], [-7.861, -3.931, -0.048], [-7.861, 0.0, -0.048], [-3.93, -3.931, -0.048], [-3.93, 0.0, -0.048], [0.0, 0.0, -0.048], [-7.861, -1.965, 1.39], [-7.861, 1.965, 1.39], [-3.93, -1.965, 1.39], [-3.93, 1.965, 1.39], [-3.93, -5.896, 1.39], [-9.826, -1.965, 2.83], [-1.965, -1.965, 2.83], [-5.896, -1.965, 2.83], [-5.896, 1.965, 2.83], [-5.896, -5.896, 2.83], [-9.826, -3.931, 4.172], [-1.965, -3.931, 4.172], [-5.896, -3.931, 4.172], [-5.896, 0.0, 4.172], [-1.965, 0.0, 4.172], [-7.861, -3.931, 5.513], [-7.861, 0.0, 5.513], [-3.93, -3.931, 5.513], [-3.93, 0.0, 5.513], [0.0, 0.0, 5.513], [-7.88, -1.975, 6.925], [-7.859, 1.968, 6.948], [-3.933, -1.97, 6.983], [-3.911, 1.968, 6.943], [-3.939, -5.888, 6.967], [-5.874, 1.965, 8.359], [-9.813, -1.889, 8.379], [-5.96, -1.935, 8.368], [-1.934, -1.957, 8.416], [-5.907, -5.922, 8.419], [-5.967, 0.032, 9.685], [-9.726, -3.88, 9.66], [-2.03, -3.921, 9.856], [-1.97, 0.008, 9.804], [-5.859, -3.994, 9.883], [-3.839, -7.646, 10.925], [-3.931, -4.948, 11.17], [-7.843, 0.109, 11.109], [-7.896, -3.978, 11.153], [-4.129, -1.564, 11.195], [-2.094, 0.822, 12.605], [-4.408, 1.751, 12.446], [-7.848, 2.16, 12.579], [-7.382, -1.816, 12.634], [-3.368, -3.809, 13.308], [-2.318, -1.479, 13.534], [-10.709, -2.815, 13.946], [-6.493, -4.329, 14.183], [-6.037, 2.234, 14.332], [-1.805, 0.552, 15.288], [-7.789, -1.743, 15.112], [-3.942, -2.766, 15.434], [-8.797, 0.839, 15.641], [-5.052, -0.311, 15.062], [-8.8, -4.057, 16.191], [-4.561, -5.28, 16.313], [-9.834, -1.588, 16.948], [-6.207, -3.163, 16.944], [-6.167, 1.478, 17.061], [-2.517, -0.916, 17.138], [-7.256, -5.933, 17.829], [-11.416, -3.905, 17.759], [-7.32, -0.845, 17.801], [-3.447, -3.222, 18.026], [-4.699, -0.422, 18.783], [-8.562, 1.501, 18.779], [-8.554, -3.416, 18.893], [-4.65, -5.458, 19.085], [-5.857, -2.787, 19.754], [-9.658, -0.904, 19.826], [-5.774, 2.092, 19.822], [-1.93, 0.05, 19.755], [-7.022, -5.176, 20.826], [-10.905, -3.276, 20.753], [-6.968, -0.283, 20.732], [-3.086, -2.245, 20.68], [-4.254, 0.324, 21.813], [-8.119, 2.198, 21.672], [-8.238, -2.702, 21.731], [-4.285, -4.642, 21.674]]}, "structure_relaxed_in_r2scan": {"lattice_angstrom": [[-7.861, 3.931, 0.0], [-3.93, -7.861, 0.0], [0.306, -1.142, 38.335]], "species": ["Pd", "Pd", "Pd", "Pd", "Ga", "La", "La", "Pd", "Pd", "Pd", "Pd", "Pd", "Pd", "Pd", "Ga", "Ga", "La", "Ga", "Ga", "La", "La", "As", "As", "As", "As", "As", "Ga", "Ga", "Ga", "Ga", "Ga", "P", "P", "P", "P", "P", "Ga", "Ga", "Ga", "Ga", "Ga", "As", "As", "As", "As", "As", "Ga", "Ga", "Ga", "Ga", "Ga", "P", "P", "P", "P", "P", "Ga", "Ga", "Ga", "Ga", "Ga", "As", "As", "As", "As", "As", "Ga", "Ga", "Ga", "Ga", "Ga", "P", "P", "P", "P", "P", "Ga", "Ga", "Ga", "Ga", "Ga", "As", "As", "As", "As", "As", "Ga", "Ga", "Ga", "Ga", "Ga", "P", "P", "P", "P", "P", "Ga", "Ga", "Ga", "Ga", "La", "Ga", "As", "As", "As", "As", "Pd", "La", "La", "Pd", "As", "Pd", "Pd", "La", "La", "Pd", "Pd", "Pd", "Pd", "Pd", "Pd", "La", "La", "Pd", "Pd", "Pd", "Pd", "Pd", "Pd", "La", "La", "Pd", "Pd", "Pd", "Pd", "Pd", "Pd", "La", "La", "Pd", "Pd"], "cartesian_positions_angstrom": [[-9.675, -3.766, -15.646], [-5.735, -5.875, -15.774], [-9.348, 0.934, -15.46], [-5.968, -0.863, -15.624], [-3.617, -1.736, -15.142], [-6.749, -3.227, -14.485], [-11.063, -1.209, -14.547], [-6.851, 1.45, -14.539], [-1.735, -0.426, -13.941], [-4.33, 0.259, -13.665], [-8.144, -0.763, -13.678], [-3.728, -2.301, -12.666], [-8.807, -5.044, -13.204], [-6.165, -5.725, -13.065], [-7.208, 3.585, -13.428], [-9.22, -2.72, -12.524], [-5.872, 0.093, -11.444], [-4.919, -4.158, -11.544], [-7.521, -4.274, -11.154], [-1.845, 0.122, -11.089], [-9.664, -0.007, -11.045], [-7.818, 2.015, -9.822], [-3.929, -1.926, -9.926], [-3.913, -5.851, -9.801], [-7.777, -2.066, -9.866], [-3.949, 1.788, -9.604], [-1.925, -1.975, -8.294], [-9.766, -2.011, -8.323], [-5.861, -1.99, -8.334], [-5.947, 1.97, -8.243], [-5.837, -5.85, -8.234], [-9.831, -3.927, -6.944], [-1.96, -3.95, -6.973], [-5.886, -3.902, -6.933], [-5.903, -0.025, -6.954], [-1.951, -0.006, -6.949], [-7.861, -3.931, -5.61], [-7.861, 0.0, -5.61], [-3.93, -3.931, -5.61], [-3.93, 0.0, -5.61], [0.0, 0.0, -5.61], [-7.861, -1.965, -4.171], [-7.861, 1.965, -4.171], [-3.93, -1.965, -4.171], [-3.93, 1.965, -4.171], [-3.93, -5.896, -4.171], [-9.826, -1.965, -2.731], [-1.965, -1.965, -2.731], [-5.896, -1.965, -2.731], [-5.896, 1.965, -2.731], [-5.896, -5.896, -2.731], [-9.826, -3.931, -1.39], [-1.965, -3.931, -1.39], [-5.896, -3.931, -1.39], [-5.896, 0.0, -1.39], [-1.965, 0.0, -1.39], [-7.861, -3.931, -0.048], [-7.861, 0.0, -0.048], [-3.93, -3.931, -0.048], [-3.93, 0.0, -0.048], [0.0, 0.0, -0.048], [-7.861, -1.965, 1.39], [-7.861, 1.965, 1.39], [-3.93, -1.965, 1.39], [-3.93, 1.965, 1.39], [-3.93, -5.896, 1.39], [-9.826, -1.965, 2.83], [-1.965, -1.965, 2.83], [-5.896, -1.965, 2.83], [-5.896, 1.965, 2.83], [-5.896, -5.896, 2.83], [-9.826, -3.931, 4.172], [-1.965, -3.931, 4.172], [-5.896, -3.931, 4.172], [-5.896, 0.0, 4.172], [-1.965, 0.0, 4.172], [-7.861, -3.931, 5.513], [-7.861, 0.0, 5.513], [-3.93, -3.931, 5.513], [-3.93, 0.0, 5.513], [0.0, 0.0, 5.513], [-7.877, -1.978, 6.916], [-7.828, 1.964, 6.933], [-3.934, -1.972, 6.969], [-3.93, 1.968, 6.932], [-3.932, -5.891, 6.962], [-5.87, 1.96, 8.388], [-9.801, -1.919, 8.384], [-5.96, -1.96, 8.365], [-1.913, -1.95, 8.368], [-5.923, -5.936, 8.388], [-5.973, 0.011, 9.684], [-9.747, -3.896, 9.699], [-2.01, -3.908, 9.792], [-1.998, -0.015, 9.729], [-5.857, -4.004, 9.835], [-3.914, -7.582, 10.9], [-3.877, -4.94, 11.074], [-7.865, 0.11, 11.095], [-7.867, -4.007, 11.147], [-4.104, -1.574, 11.173], [-2.042, 0.768, 12.88], [-4.374, 1.715, 12.438], [-7.894, 2.221, 12.535], [-7.372, -1.812, 12.653], [-3.502, -3.933, 13.322], [-2.372, -1.661, 13.436], [-10.622, -2.772, 14.009], [-6.508, -4.347, 14.247], [-6.092, 2.269, 14.314], [-1.739, 0.636, 15.414], [-7.799, -1.713, 15.129], [-3.991, -2.738, 15.42], [-8.824, 0.922, 15.663], [-4.976, -0.248, 15.03], [-8.839, -4.054, 16.206], [-4.549, -5.229, 16.439], [-9.826, -1.558, 17.008], [-6.246, -3.14, 16.949], [-6.172, 1.459, 17.044], [-2.522, -0.86, 17.208], [-7.274, -5.911, 17.899], [-11.416, -3.903, 17.82], [-7.335, -0.838, 17.825], [-3.487, -3.165, 18.031], [-4.716, -0.387, 18.802], [-8.564, 1.528, 18.817], [-8.561, -3.378, 18.92], [-4.633, -5.427, 19.155], [-5.843, -2.766, 19.767], [-9.654, -0.859, 19.883], [-5.792, 2.132, 19.856], [-1.914, 0.089, 19.846], [-7.015, -5.152, 20.875], [-10.919, -3.226, 20.835], [-6.949, -0.257, 20.777], [-3.067, -2.238, 20.702], [-4.235, 0.336, 21.827], [-8.106, 2.227, 21.722], [-8.212, -2.662, 21.737], [-4.309, -4.636, 21.735]]}}], "notes_on_the_results": {"notes": ["in cells 1 and 2 the two interfaces together are rich in the semiconductor's anions, as the search could choose among a face's endings and add atoms; a real contact with fewer to draw on could have another barrier", "in all of its cells the two crystals have mixed, so the interface isn't abrupt: the barrier there is that of the mixed layer found, and not of the contact's own crystal and face, and the interface energy includes the heat of that reaction, as far as this thin cell and short search let it go", "the search could add or remove atoms at the chemical potentials given, as if from a reservoir, and the interface energy includes what that gained; had the two crystals been their only source, with pure elements left over or the alloy's proportions shifted, the same cells would give 0.91 J/m², or less if those elements reacted in turn", "along (001) this ordered alloy is a stack of pure planes, and the search tried only three of each face's four endings, so which parent compound's layer meets the contact, and a surplus of up to a plane, may come from that limit or from only a slight preference"]}, "run_times": ["structure search with the learned potential PET-MAD, 6 runs (132 to 188 atoms): 613 to 927 s each on 16 vCPUs (AMD EPYC).", "r²SCAN relaxation in our DFT code, 3 runs (141 to 178 atoms): 216 to 246 s each on 16 vCPUs (AMD EPYC).", "r²SCAN single point in our DFT code (158 atoms): 614 s on 60 vCPUs (AMD EPYC).", "r²SCAN relaxation in our DFT code (188 atoms): 270 s on 60 vCPUs (AMD EPYC).", "r²SCAN single point in our DFT code, 3 runs (141 to 188 atoms): 150 to 333 s each on 60 vCPUs (AMD EPYC)."]}